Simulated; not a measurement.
{"formula": "Gd2W2O9", "space_group": "Cmcm", "property": "Mössbauer parameters", "of": {"nucleus": "155Gd"}, "method": {"name": "r²SCAN", "program": "dft", "known_error": "In our tests its isomer shifts missed 17 measured ones by 0.02 mm/s on average, of a range of 0.7."}, "notes": ["The parameters are for atoms at rest. Velocities are for the γ ray of 86.5 keV. The coupling is eQVzz, for the ground level's tabulated quadrupole moment Q of +1270 mb (Stone, IAEA, INDC(NDS)-0833, 2021). A site's number counts its element's sites in the structure's order.", "The isomer shift is against a source in SmPd₃, from the density at the nucleus by a straight line that is fitted to the measured shifts of 17 sites. Thirteen of those sites are in closely related silicides, and none is in an oxide. In our tests on three metals, Vzz was 0.4 to 1.6 times the measured one.", "Spin–orbit coupling is left out, which can move the gradients at and beside Gd and W. In our tests it moved some heavy elements' by next to nothing, and Bi's in Bi₂Se₃ by over half.", "The gradients are those of the magnetic state, whose order, uneven filling of the orbitals or slight distortion can give a site a gradient or an asymmetry that the structure's symmetry forbids.", "The remaining notes are on the crystal's structure and ground state.", "The gap in r²SCAN is typically 20 to 30% too narrow, by our tests.", "With spin–orbit coupling a gap in r²SCAN is usually too narrow, so it needn't be nearer the real one than the gap without.", "r²SCAN can choose the wrong magnetic order, or give one to a crystal that really has none."], "caution": "The crystal's structure or ground state is in some doubt; see the notes after the results.", "structure": {"cell": {"a": 15.49, "b": 11.803, "c": 7.144}, "sites": [["Gd", "8e", 0.2738, 0, 0], ["Gd", "8g", 0.1426, 0.2308, 0.25], ["W", "4a", 0, 0, 0], ["W", "4c", 0, 0.4529, 0.25], ["W", "8g", 0.1227, 0.7718, 0.25], ["O", "4b", 0, 0.5, 0], ["O", "4c", 0, 0.0581, 0.25], ["O", "4c", 0, 0.302, 0.25], ["O", "4c", 0, 0.7316, 0.25], ["O", "8g", 0.1192, 0.4692, 0.25], ["O", "8g", 0.2124, 0.0795, 0.25], ["O", "8g", 0.2317, 0.8439, 0.25], ["O", "16h", 0.0861, 0.1084, 0.5604], ["O", "16h", 0.1476, 0.3173, 0.5496]], "relaxed_in": "r²SCAN", "starting_structure": "a calculated one from the Materials Project"}, "values": {"sites": {"Gd1": {"isomer_shift_mm_per_s": 0.62, "quadrupole_coupling_mm_per_s": -15.58, "Vzz_1e21_V_per_m2": -35.4, "asymmetry": 0.06, "Vzz_axis": "at 25° to its shortest bond (to O)"}, "Gd2": {"isomer_shift_mm_per_s": 0.58, "quadrupole_coupling_mm_per_s": -9.98, "Vzz_1e21_V_per_m2": -22.7, "asymmetry": 0.09, "Vzz_axis": "towards a neighbouring O"}}, "mean_isomer_shift_mm_per_s": 0.6}, "ground_state": {"method": "r²SCAN", "program": "dft", "energy_above_hull_meV_per_atom": 58, "magnetic_order": "antiferromagnetic", "kind_of_order_is_decided_in_this_method": false}, "notes_on_the_results": {"notes": ["No hyperfine field is given, since in our tests at Eu and Gd its contact part was 3 to 8 times the whole measured field.", "The remaining notes are on the crystal's structure and ground state.", "The crystal's relaxation began in space group C222_1 with 52 atoms in the primitive cell, and ended within 0.03 Å of the higher symmetry of space group Cmcm.", "Another structure of this formula, one from the Materials Project in space group P2_1/c, lies 58 meV per atom below the crystal.", "The magnetic order is undecided, since the lowest states are too close to rank with confidence.", "The ground state's band edges weren't searched for again with spin–orbit coupling, so its gap with that may be too wide."]}, "run_times": {"this_property": ["r²SCAN single point with electric field gradients (52 atoms, 72 k-points, spin-polarised): 3.3 min on 16 vCPUs (AMD EPYC)."]}}